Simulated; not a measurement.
{"formula": "Fr3PaF8", "space_group": "I4/mmm", "property": "band gap", "method": {"name": "HSE06, without phonons or spin–orbit coupling, but for the values that name the coupling", "program": "dft", "known_error": "In our three tests on gaps that end in an empty f level, HSE06 without spin–orbit coupling lay 0 to 1.1 eV above the measured optical gap."}, "notes": ["The change that spin–orbit coupling makes to the gap is from HSE06 made self-consistent with it.", "Coordinates of k are in the reciprocal axes of the conventional cell.", "The remaining notes are on the crystal's structure and ground state.", "Nearly all the compounds of Fr from which the hull is built are copies of like elements' compounds, so a missing competing phase is likelier than usual.", "Few compounds of Pa have been made, so a missing competing phase is likelier than usual."], "values": {"band_gap_eV": 6.71, "gap_type": "indirect, but nearly direct", "valence_top_at": "zone-boundary point k = (0.5, 0.5, 0)", "conduction_bottom_at": "Γ", "least_direct_gap_eV": 6.73, "least_direct_gap_at": "zone-boundary point k = (0.5, 0.5, 0)", "band_gap_with_spin_orbit_eV": 6.35, "least_direct_gap_with_spin_orbit_eV": 6.37}, "structure": {"cell": {"a": 6.604, "c": 12.934}, "sites": [["Fr", "2a", 0, 0, 0], ["Fr", "4d", 0, 0.5, 0.25], ["Pa", "2b", 0, 0, 0.5], ["F", "16m", 0.1939, 0.1939, 0.4009]], "relaxed_in": "r²SCAN", "starting_structure": "a guess, made by putting other elements into another crystal's structure, with its cell estimated from like compounds, by learned potentials and a fit to DFT's volumes"}, "ground_state": {"method": "r²SCAN", "program": "dft", "energy_above_hull_meV_per_atom": 0, "band_gap_eV": 5.06, "band_gap_with_spin_orbit_eV": 4.76, "magnetic_order": "none"}, "run_times": {"this_property": ["HSE06 single point with band energies, 2 runs (12 atoms, 16 k-points): 52 s (bands at 1 k-point) and 1.9 min (bands at 4 k-points) on 16 vCPUs.", "HSE06+SOC single point with band energies (12 atoms, 16 k-points, bands at 1 k-point): 9.6 min on 32 vCPUs (Intel Xeon).", "Together these used 5.8 vCPU-hours."]}}